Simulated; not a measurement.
{"formula": "CaPdAg4", "space_group": "F-43m", "property": "orbital make-up of the electronic states", "method": {"name": "r²SCAN, with Löwdin's projections of the states", "program": "our DFT code", "known_error": "In our tests on 61 crystals, our DFT code and VASP agreed within 0.05 eV on a centre and 1 point on a share nine times in ten, but another choice of orbitals often changes a share by 10 to 60% of itself, and typically moves a centre by 0.1 eV, or by 0.3 for an early metal's d and 0.7 for a metal's p."}, "notes": ["Our DFT code projects the states on free atoms' orbitals, made orthogonal by Löwdin's method, and our own script averages over energy, so counts and shares are approximate.", "A shell's centre is the mean energy of the middle 80% of its filled states, over all its element's atoms, and its marks are the means around their 10% and 90% points. Its count includes its share of the bonds, so a formally empty shell has one too.", "Energies are from the Fermi level, and states are counted down to −12 eV. A shell may have gaps between its marks, so its centre is a mean and needn't be a level. Weight in a distant band can pull a mark far out, and the centre too.", "Densities of states are of both spins, and are converged to about 5%, except beside narrow peaks and in dips. Those at the Fermi level are averaged over about 0.1 eV, so beside a steep edge they take in its tail.", "The empty d shell of Ca is projected on for the shares, and not for the counts.", "The d shell of Ca is wide enough to take in part of the neighbours' states, so its weight at the Fermi level can be too high."], "caution": "Some of these results are doubtful; see the notes after them.", "values": {"filled_shells": {"Pd 4d": {"electrons_per_atom": 9.7, "centre_eV": -1.86, "lower_mark_eV": -3.1, "upper_mark_eV": -1.4}, "Ag 4d": {"electrons_per_atom": 9.9, "centre_eV": -4.97, "lower_mark_eV": -6.2, "upper_mark_eV": -3.7}}, "states_at_the_fermi_level_per_eV_per_atom": 0.26, "mean_states_per_eV_per_atom_in_ranges_from_the_fermi_level": {"−1.5 to 0 eV": 0.35, "−0.3 to 0 eV": 0.26, "0 to 0.3 eV": 0.31, "0 to 1.5 eV": 0.4}, "shares_at_the_fermi_level_percent": {"Ca 3d": 14, "Pd 4d": 10, "Ag 4d": 8, "the rest": 67}, "states_at_the_fermi_level_per_eV_per_atom_of_its_element": {"Ca 3d": 0.23, "Pd 4d": 0.16, "Ag 4d": 0.033}}, "structure": {"cell": {"a": 7.722}, "sites": [["Ca", "4a", 0, 0, 0], ["Pd", "4c", 0.25, 0.25, 0.25], ["Ag", "16e", 0.6246, 0.6246, 0.6246]], "relaxed_in": "r²SCAN", "starting_structure": "a calculated one from the Alexandria database"}, "ground_state": {"method": "r²SCAN", "program": "our DFT code", "energy_above_hull_meV_per_atom": 73, "magnetic_order": "none"}, "notes_on_the_results": {"notes": ["Within 1.5 eV of the Fermi level the density of states, per eV and atom and averaged over about 0.1 eV, is highest (0.78) at the lower end of that range. Within 1.5 eV of the Fermi level it is lowest (0.24) at the upper end of that range.", "The rest of the states lies in shells that aren't named, such as most elements' outer s, or in no orbital, as between the atoms. At the Fermi level it is so large that the named shells are a poor description. Most metals' empty p shells aren't projected on, so their neighbours' counts and shares take in part of that weight."]}, "run_times": {"this_property": ["Our DFT code, r²SCAN single point with density of states, 2 runs (6 atoms, 8×8×8 k-mesh, 15×15×15 k-mesh for the density of states): 34 to 35 s each on 4 vCPUs (AMD EPYC).", "Of these, the runs added for the analysis of the shells (methods run: r²SCAN) used 2.3 vCPU-minutes.", "Of these, the runs added for the analysis of the Fermi level (methods run: r²SCAN) used 2.3 vCPU-minutes.", "A calculation may also rest on runs that weren't added for it."]}}